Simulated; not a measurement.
{"step": "CH2CH(O)CCH* + O* → CHCCH(CH)O* + OH*", "face": "Rh(100)", "about": "Part of a network of reactions for the thermal atomic layer deposition of Rh on itself. The slab was cut from the crystal at rev-vdW-DF2's lattice (a = 3.811 Å), and is 7.6 Å thick, with its lowest 60% of atoms held. In rev-vdW-DF2 its surface energy is 14% above that of the lowest face that was tried, (111). In rev-vdW-DF2's tests of this slab with Cl, CO and an adatom, a finer k-mesh than the energies' moved an energy of adsorption by up to 0.01 eV (0.6%), a wider cell (where the site was the same) by 0.007 eV (0.4%), and more held layers by 0.02 eV (1.1%), where the percentages are of those energies' mean size.", "method": "Plane-wave PAW DFT in our DFT code. rev-vdW-DF2 made the structures and vibrations, from starts that learned potentials proposed, and r²SCAN+rVV10, optB88-vdW and RPBE are single points on those structures. optB88-vdW is close kin to rev-vdW-DF2, so their agreement shows little, and RPBE has no dispersion, so it binds large fragments too weakly. A star marks what is adsorbed. Each fragment is alone in its cell on a clean face, where a film that grows is crowded and rough. Energies are electronic, with no zero-point energy unless they say so. The slab is Rh80, with its lowest 48 atoms held, in a cell of 1.16 nm² by 25 Å, with a dipole correction. Its k-mesh is 2×2 shifted for structures and 3×3 for energies, which are extrapolated from a Gaussian smearing of 0.2 eV. Each energy had a search for lower electronic states. rev-vdW-DF2's also tested for a magnet, and the other methods have spin only where it found one. Wavenumbers are with the slab held still, so by the reduced mass the stretch of a bond to one of its atoms is too low, by up to about half where that atom is much the lighter. Reactants and products are each at their lowest found, and apart, from runs that aren't among those timed here. Atoms count as bonded within 1.22 times the sum of their covalent radii plus 0.1 Å, and hollows of different stacking aren't told apart.", "search": "The learned potential PET-MAD began 18 scans and 40 guesses with the bonds half made, and refined the lowest, which it also tried at 24 other places. Another learned potential climbed from 32 copies of the lowest tops. DFT tried 2 of the lowest paths, and a lower one may exist. Moves between sites and conformers are taken to be faster than the step. One calculator jumped between all these structures, which is the likely cause of any warning on its trajectory's energy.", "known_errors": ["Against 15 barriers of small molecules on Ru, Rh, Ir and NiAl, derived from measurements (three are those of functionals that match molecular beams, one of them RPBE), the mean absolute error was 0.41 eV (46% of the mean size) in rev-vdW-DF2, 0.50 (55%) in r²SCAN+rVV10, 0.35 (39%) in optB88-vdW and 0.16 (18%) in RPBE. On average rev-vdW-DF2 put the 7 from the gas 0.56 eV (77%) too low, the 5 splittings on the surface 0.29 eV (31%) too low and the 3 recombinations 0.28 eV (22%) too high. In rev-vdW-DF2, 29 differences between them of over 0.2 eV (0.87 on average) were 58% off, and 86% had the right sign. So rev-vdW-DF2 missed our pass mark (0.2 eV and 25%, with differences under 50% off and 85% right in sign). RPBE met it. Trends between faces are barely tested. No measured case had a halogen, a precursor or a large ligand, or was on Mo or a silicide.", "A random 162 steps were searched again on PET-MAD alone, about three times as hard and from another seed. In rev-vdW-DF2 its top was over 0.1 eV lower (about 14% of a typical barrier) in 24, and that much higher in 11. Only 10 of the lower ones were converged saddles that lead to the products, and those were at most 0.5 eV lower.", "As a test of the program alone, VASP made r²SCAN+rVV10 single points on the same structures for 1099 steps of smaller fragments without spin. Its barriers differed from our DFT code's by a mean 0.004 eV (0.6% of their mean size), and by at most 0.03."], "outcome": "The top is a saddle that was converged on DFT's forces, with a negative curvature along its mode. DFT relaxations from its two sides gave the structures before and after it. Those could stop at 0.05 eV/Å, so either may be a shelf and no true minimum.", "top_above_the_reactants_eV": {"rev-vdW-DF2": 1.06, "r²SCAN+rVV10": 1.15, "optB88-vdW": 1.14, "RPBE": 1.12, "range": "0.09 eV, 8% of their mean size (0.09 eV without RPBE)"}, "reaction_energy_eV": {"rev-vdW-DF2": -0.05, "r²SCAN+rVV10": -0.05, "optB88-vdW": -0.01, "RPBE": -0.09, "range": "0.08 eV, of values near zero (0.04 eV without RPBE)", "signs": "too near zero to tell"}, "rates": {"about": "By transition-state theory, at kT/h over the highest in free energy of the top and the two sides, with no tunnelling, diffusion or count of equivalent paths. Where two fragments meet, a constant is per site, and is to be multiplied by both coverages. The adsorbate's atoms vibrate harmonically on a rigid slab, with imaginary modes and those under 50 cm⁻¹ raised to that, which understates the entropy of what is loosely bound.", "°C": [200, 300, 400], "forward": {"rev-vdW-DF2_zero_point_change_to_the_top_eV": -0.15, "rev-vdW-DF2_prefactor_over_the_top_at_300_°C_per_s": "2.9e+12", "log10_rate_constant_per_s": {"rev-vdW-DF2": [2.8, 4.5, 5.7], "r²SCAN+rVV10": [1.7, 3.6, 5.0], "optB88-vdW": [1.9, 3.8, 5.1], "RPBE": [2.1, 4.0, 5.2], "range": [1.1, 0.9, 0.7], "range_without_RPBE": [1.1, 0.9, 0.7]}}, "backward": {"rev-vdW-DF2_zero_point_change_to_the_top_eV": -0.16, "rev-vdW-DF2_prefactor_over_the_top_at_300_°C_per_s": "4.2e+12", "log10_rate_constant_per_s": {"rev-vdW-DF2": [2.4, 4.2, 5.5], "r²SCAN+rVV10": [1.4, 3.4, 4.8], "optB88-vdW": [2.0, 3.9, 5.2], "RPBE": [1.4, 3.4, 4.8], "range": [1.0, 0.8, 0.7], "range_without_RPBE": [1.0, 0.8, 0.7]}}}, "in_rev-vdW-DF2": {"apart": {"CH2CH(O)CCH*": "C to 2 Rh (×2); C to 1 Rh; O to 2 Rh", "O*": "O to 4 Rh", "CHCCH(CH)O*": "C to 2 Rh (×3); O to 2 Rh", "OH*": "O to 2 Rh"}, "along_the_path": {"before": {"eV_against_the_top_on_the_structures_mesh": -0.91, "parting_C6–H7_Å": 1.1, "forming_H7–O10_Å": 2.48, "bonded": "C to 2 Rh (×2); C to 1 Rh; O to 2 Rh (×2)"}, "top": {"eV_against_the_top_on_the_structures_mesh": 0.0, "parting_C6–H7_Å": 1.36, "forming_H7–O10_Å": 1.32, "bonded": "C to 2 Rh (×3); O to 2 Rh (×2)"}, "after": {"eV_against_the_top_on_the_structures_mesh": -0.98, "parting_C6–H7_Å": 2.64, "forming_H7–O10_Å": 0.98, "bonded": "C to 2 Rh (×3); O to 2 Rh (×2)"}}, "at_the_top": {"bonds_to_the_slab_Å": {"C1–Rh(s)": [2.09, 2.1], "C3–Rh(s)": [2.01, 2.03], "C6–Rh(s)": [2.06, 2.3], "O9–Rh(s)": [2.1, 2.1], "O10–Rh(s)": [1.97, 1.98]}, "own_bonds_Å": {"C1–C3": 1.41, "C3–C4": 1.52, "C4–C6": 1.54, "C6–H7": 1.36, "C4–O9": 1.47}, "bader_charge_e": -1.49, "bader_charges_e": {"C1": -0.2, "C3": -0.22, "C4": 0.46, "C6": -0.39, "O9": -0.86, "O10": -0.81}, "work_function_eV": {"clean": 5.37, "with_it": 5.01}, "d_band_centre_of_the_bonded_atoms_when_clean_eV": -1.69, "largest_move_of_a_slab_atom_Å": 0.14, "wavenumbers_cm-1": "1545i 189 221 286 311 350 371 373 413 422 443 464 545 553 567 620 709 787 847 953 1002 1054 1113 1181 1199 1292 1328 2872 2902 2966", "structure_Å": "C1 0.00 0.00 1.53; H2 0.01 -0.51 2.51; C3 -0.01 1.41 1.40; C4 0.00 2.71 2.17; H5 0.10 2.63 3.27; C6 -1.22 3.52 1.72; H7 -2.52 3.12 1.70; H8 -1.51 4.28 2.48; O9 1.24 3.32 1.66; O10 -3.81 3.29 1.47; Rh(s) -1.32 -0.74 0.09; Rh(s) 1.33 -0.74 0.09; Rh(s) -1.41 1.94 0.06; Rh(s) 1.45 1.94 0.10; Rh(s) -1.29 4.68 0.03; Rh(s) 1.36 4.72 0.09; Rh(s) -4.01 4.70 0.11; Rh(s) -4.06 1.91 0.08"}}, "run_times": ["a search for a fragment's poses with the learned potential PET-MAD (89 atoms): 575 s on 16 vCPUs (AMD EPYC).", "a search for a step's saddles with the learned potential PET-MAD (90 atoms): 1,900 s on 16 vCPUs (Intel Xeon).", "rev-vdW-DF2 search for a saddle and its ends in our DFT code, with the learned potential PET-MAD choosing the steps (90 atoms): 798 s on 16 vCPUs (Intel Xeon).", "rev-vdW-DF2 relaxation of a slab in our DFT code (80 atoms): 67 s on 16 vCPUs (Intel Xeon).", "rev-vdW-DF2 single point on a slab in our DFT code, with a search for lower electronic states, 3 runs (80 to 90 atoms): 36 to 911 s each on 16 vCPUs (AMD EPYC, Intel Xeon).", "r²SCAN+rVV10 single point on a slab in our DFT code, with a search for lower electronic states, 2 runs (80 to 90 atoms): 157 to 471 s each on 16 vCPUs (AMD EPYC, Intel Xeon).", "optB88-vdW single point on a slab in our DFT code, with a search for lower electronic states, 2 runs (80 to 90 atoms): 93 to 129 s each on 16 vCPUs (AMD EPYC, Intel Xeon).", "RPBE single point on a slab in our DFT code, with a search for lower electronic states, 2 runs (80 to 90 atoms): 55 to 153 s each on 16 vCPUs (AMD EPYC, Intel Xeon).", "searches for saddles and their ends with a learned potential, and not DFT (90 atoms): 17 s on one shared H100.", "rev-vdW-DF2 force constants of an adsorbate by finite differences in our DFT code, 2 runs (90 atoms): 756 to 1,947 s each on 16 vCPUs (Intel Xeon)."]}